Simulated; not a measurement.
{"formula": "Sr2CoIr", "space_group": "R3m", "property": "magnetic moments under pressure", "method": {"name": "r²SCAN+rVV10, from cells of slightly less and more volume with the shape and atoms relaxed, at 0 K", "program": "dft", "known_error": "In our tests of r²SCAN on three strongly magnetic metals, the net moment's fall with pressure was within 12% of the measured one in two of them, but three times too small in YFe₂, and in 29 crystals whose d ln m/d ln V was 1 or more, another meta-GGA found no magnetic order in half, and typically differed by a factor of two in the rest."}, "notes": ["Its molecules, chains or layers are only weakly bound to one another, so the modulus, and any slope per GPa, is rough.", "The values leave out spin–orbit coupling.", "The remaining notes are on the crystal's structure and ground state.", "r²SCAN puts the magnetic metals Cr, Fe and Co too low in energy beside many of their compounds, so one that has been made can seem unstable, most of all where that element is among its competing phases.", "r²SCAN+rVV10 can give a metal moments that are too large, or that the real one lacks, and can choose the wrong order."], "caution": "The crystal's structure or ground state is in some doubt; see the notes after the results.", "values": {"log_moment_slope_with_log_volume": 0.49, "hydrostatic_bulk_modulus_GPa": 31.7}, "structure": {"cell": {"a": 4.109, "c": 24.706}, "sites": [["Sr", "3a", 0, 0, 0], ["Sr", "3a", 0, 0, 0.1713], ["Co", "3a", 0, 0, 0.4189], ["Ir", "3a", 0, 0, 0.7524]], "relaxed_in": "r²SCAN+rVV10", "starting_structure": "a calculated one from the Alexandria database"}, "ground_state": {"method": "r²SCAN+rVV10", "program": "dft", "energy_above_hull_meV_per_atom": 47, "magnetic_order": "antiferromagnetic"}, "notes_on_the_results": {"notes": ["With 2% less and more volume (steps of 0.02 in ln V), and the shape and atoms relaxed, in the same magnetic order, the pressure changes by +0.67 and −0.59 GPa, which is a bulk modulus of 31.7 GPa. Each 1% of volume changes a by 0.20% and c by 0.61%.", "The integral of the spin density's size, which is 0.66 μB per atom, changes by −0.93% when squeezed and by +1.04% when stretched, so d ln m/d ln V is 0.49.", "The remaining notes are on the crystal's structure and ground state.", "Against the structure on which the magnetic orders were first compared, the lowest one's relaxation strains the crystal by up to 2.1%."]}, "run_times": {"this_property": ["r²SCAN+rVV10 relaxation in a fixed cell, 5 runs (8 atoms, 400 k-points, spin-polarised): from 12 s to 72 s (both of those: 2 steps) on 16 vCPUs, summing to 2.8 min."]}}